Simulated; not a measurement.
{"formula": "Sc2Rh3Pt3", "space_group": "Pmmm", "property": "relaxed structure and formation energy", "method": {"name": "r²SCAN", "program": "our DFT code", "known_error": "On alloys and other crystals with few anions or none in our tests, it missed measured formation enthalpies by 0.05 eV per atom and volumes by 1.5% on average. Its competing phases and elements may have used any of our builds. Put on one zero, their energies agreed within 0.13 meV per atom in nine of ten, but about one magnetic run in fifty ended in another state."}, "notes": ["A learned potential took the relaxation's first steps, and DFT finished it. No distortion of lower symmetry was looked for, except any that an order of spins or orbitals brings, so the crystal may be unstable against one.", "The values with spin–orbit coupling rest on a further run, with no atom moved. All the others leave it out. In our tests on six compounds, our DFT code and VASP differed by 0.01 eV per atom on average in the coupling's effect on the formation energy.", "The hull is built from a list of measured and predicted phases of these elements, in the same method. Most of those were relaxed by a learned potential and then loosely by DFT, which in a few left the potential's cell as it was.", "In our tests the cohesive energies of 22 transition metals missed by 0.4 eV per atom on average, and a compound carries its elements' errors in proportion.", "The states at the Fermi level are averaged over about 0.1 eV.", "A label such as Rh1 counts that element's sites, in the structure's order.", "The formation energy is relative to hcp Sc (ferromagnetic in r²SCAN, unlike the real metal; the moments lower that metal by about 40 meV per Sc atom), fcc Rh and fcc Pt.", "Our list of phases has no other structure of this formula, so none was compared."], "structure": {"cell": {"a": 3.933, "b": 3.969, "c": 7.809}, "sites": [["Sc", "2q", 0, 0, 0.2467], ["Rh", "1b", 0.5, 0, 0], ["Rh", "1d", 0.5, 0, 0.5], ["Rh", "1e", 0, 0.5, 0], ["Pt", "1g", 0, 0.5, 0.5], ["Pt", "2t", 0.5, 0.5, 0.2479]], "relaxed_in": "r²SCAN", "before_relaxation": {"source": "a calculated one from the Alexandria database", "space_group": "Pmmm", "cell": {"a": 3.968, "b": 3.995, "c": 7.88}, "sites": [["Sc", "2q", 0, 0, 0.2474], ["Rh", "1b", 0.5, 0, 0], ["Rh", "1d", 0.5, 0, 0.5], ["Rh", "1e", 0, 0.5, 0], ["Pt", "1g", 0, 0.5, 0.5], ["Pt", "2t", 0.5, 0.5, 0.2485]]}}, "values": {"formation_energy_eV_per_atom": -0.906, "energy_above_hull_meV_per_atom": 0, "cohesive_energy_eV_per_atom": 6.08, "band_gap_eV": 0.0, "states_at_fermi_level_per_eV_per_atom": 0.72, "unenhanced_sommerfeld_coefficient_mJ_per_K2_per_mol_of_atoms": 1.7, "density_g_per_cm3": 13.4, "volume_Å3_per_atom": 15.24, "magnetic_order": "none", "formation_energy_with_spin_orbit_eV_per_atom": -0.895, "band_gap_with_spin_orbit_eV": 0.0, "states_at_fermi_level_with_spin_orbit_per_eV_per_atom": 0.72, "dimensions_of_bonding": 3, "is_polar": false, "nearest_neighbours_Å": {"Sc–Rh": 2.75, "Rh–Pt": 2.76, "Pt–Pt": 2.78}, "neighbours": {"Sc": "6 Rh (2 at 2.75, 2 at 2.77 and 2 at 2.79 Å) and 6 Pt (4 at 2.79 and 2 at 2.80 Å) [cuboctahedron]", "Rh1": "4 Sc at 2.75 Å, 4 Pt at 2.77 Å and 4 Rh at 2.79 Å [cuboctahedron]", "Rh2": "4 Sc at 2.79 Å and 8 Pt (4 at 2.79 and 4 at 2.80 Å) [cuboctahedron]", "Rh3": "4 Pt at 2.76 Å, 4 Sc at 2.77 Å and 4 Rh at 2.79 Å [cuboctahedron]", "Pt1": "4 Pt at 2.78 Å, 4 Rh at 2.79 Å and 4 Sc at 2.80 Å [cuboctahedron]", "Pt2": "6 Rh (2 at 2.76, 2 at 2.77 and 2 at 2.80 Å), 2 Pt at 2.78 Å and 4 Sc at 2.79 Å [cuboctahedron]"}, "shortest_distances_of_other_pairs_Å": {"Sc–Sc": 3.85}, "lowest_mixture_of_other_formulas": [{"formula": "ScRh2Pt", "space_group": "P4/mmm", "share_of_atoms": 0.5, "formation_energy_eV_per_atom": -0.83, "structure_is_from": "Alexandria"}, {"formula": "ScRhPt2", "space_group": "P4/mmm", "share_of_atoms": 0.5, "formation_energy_eV_per_atom": -0.982, "structure_is_from": "OQMD"}], "energy_above_that_mixture_meV_per_atom": 0}, "notes_on_the_results": {"notes": ["The relaxed crystal is itself among the listed phases, one from Alexandria.", "No lower state came from starting with parallel or opposed spins. The first, coarse run had moments, which died in the relaxation."]}, "run_times": {"relaxation_and_ground_state": ["The learned potential PET-MAD, first guess at the structure, which DFT may not use (8 atoms): 10 s on 4 vCPUs (AMD EPYC).", "Our DFT code, r²SCAN single point, 11 runs (8 atoms): from 10 s (280 k-points, light settings) to 22 s (280 k-points, spin-polarised, light settings) on 4 vCPUs (AMD EPYC), summing to 3.0 min.", "Our DFT code, r²SCAN single point, 2 runs (16 atoms, spin-polarised, light settings): 20 s (150 k-points) and 21 s (160 k-points) on 16 vCPUs (AMD EPYC).", "Our DFT code, r²SCAN relaxation, 2 runs (8 atoms, 294 k-points, spin-polarised, 5 steps): 13 to 15 s each on 16 vCPUs (AMD EPYC).", "Our DFT code, r²SCAN single point with band energies (8 atoms, 392 k-points, bands at 296 k-points): 13 s on 16 vCPUs (AMD EPYC).", "Our DFT code, r²SCAN single point with density of states (8 atoms, 144 k-points, 1,152-point k-mesh for the density of states): 23 s on 4 vCPUs (AMD EPYC).", "Our DFT code, r²SCAN+SOC single point with density of states (8 atoms, 144 k-points, 1,152-point k-mesh for the density of states): 27 s on 16 vCPUs (AMD EPYC).", "Together these used 43 vCPU-minutes."]}}